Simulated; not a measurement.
{"formula": "YSF", "space_group": "R-3m", "property": "band gap", "method": {"name": "HSE06, without phonons or spin–orbit coupling, but for the values that name the coupling", "program": "dft", "known_error": "In our tests on 150 semiconductors to which it gave 1 to 4 eV, HSE06 missed the measured gap by 0.3 eV on average, and was up to about 1 eV too narrow in ionic ones."}, "notes": ["Coordinates of k are in the reciprocal axes of the conventional cell."], "caution": "The crystal's structure or ground state is in some doubt; see the notes after the results.", "structure": {"cell": {"a": 3.998, "c": 25.362}, "sites": [["Y", "3a", 0, 0, 0], ["Y", "3b", 0, 0, 0.5], ["S", "6c", 0, 0, 0.1088], ["F", "6c", 0, 0, 0.3198]], "relaxed_in": "r²SCAN", "starting_structure": "a calculated one from the Open Quantum Materials Database"}, "values": {"band_gap_eV": 3.39, "gap_type": "indirect", "valence_top_at": "Γ", "conduction_bottom_at": "zone-boundary point k = (0, 0.5, 1)", "least_direct_gap_eV": 4.16, "least_direct_gap_at": "zone-boundary point k = (0, 0.5, 1)", "band_gap_with_spin_orbit_eV": 3.35}, "ground_state": {"method": "r²SCAN", "program": "dft", "energy_above_hull_meV_per_atom": 32, "band_gap_eV": 2.79, "magnetic_order": "none"}, "notes_on_the_results": {"notes": ["The gap with spin–orbit coupling is HSE06's, less the 0.04 eV that the coupling takes from the gap in r²SCAN on this structure.", "The remaining notes are on the crystal's structure and ground state.", "The crystal lies 32 meV per atom above another structure of this formula, one from the Materials Project in space group P4/nmm."]}, "run_times": {"this_property": ["HSE06 single point with band energies (6 atoms, 100 k-points, bands at 2 k-points): 11 s on 16 vCPUs (AMD EPYC).", "r²SCAN+SOC single point with band energies (6 atoms, 100 k-points, with a search for the band edges over many further k-points): 8 s on 16 vCPUs (AMD EPYC).", "Together these used 5.1 vCPU-minutes.", "Of these, the runs added for a study of the band edges with spin–orbit coupling (methods run: r²SCAN+SOC) used 2.1 vCPU-minutes.", "A calculation may also rest on runs that weren't added for it."]}}